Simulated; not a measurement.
{"formula": "Sr3Ru2O9", "space_group": "P-1", "property": "pair of antisites", "of": {"defect": "Ru and Sr on each other's sites", "charge": 0}, "method": {"name": "r²SCAN supercell, relaxed in a fixed cell", "program": "dft", "known_error": "It wasn't checked against measurement; in our tests larger cells changed it by up to 0.52 eV, and may change it by more where the two atoms aren't neighbours or leave their sites."}, "notes": ["Only the neutral defect was calculated, though in a crystal with a gap a charged one may cost less.", "An element's sites are numbered in the order in which the structure lists them.", "The remaining notes are on the crystal's structure and ground state.", "r²SCAN can choose the wrong magnetic order, or give one to a crystal that really has none."], "caution": "Some of these results are doubtful; see the notes after them.", "values": {"energy_to_exchange_two_nearby_atoms_eV": null}, "structure": {"cell": {"a": 6.968, "b": 8.129, "c": 14.151, "alpha": 80.18, "beta": 85.46, "gamma": 81.07}, "sites": [["Sr", "2i", 0.0987, 0.2679, 0.1967], ["Sr", "2i", 0.1106, 0.2461, 0.6912], ["Sr", "2i", 0.2526, 0.0171, 0.4409], ["Sr", "2i", 0.2593, 0.0337, 0.9435], ["Sr", "2i", 0.3869, 0.5115, 0.3785], ["Sr", "2i", 0.394, 0.5069, 0.8783], ["Ru", "2i", 0.1404, 0.6523, 0.5819], ["Ru", "2i", 0.1435, 0.658, 0.077], ["Ru", "2i", 0.3447, 0.8404, 0.1852], ["Ru", "2i", 0.3467, 0.8442, 0.6829], ["O", "2i", 0.0293, 0.7489, 0.4734], ["O", "2i", 0.039, 0.7675, 0.968], ["O", "2i", 0.0398, 0.4493, 0.3418], ["O", "2i", 0.0623, 0.8574, 0.1417], ["O", "2i", 0.0635, 0.8711, 0.6399], ["O", "2i", 0.0693, 0.4395, 0.8701], ["O", "2i", 0.2629, 0.8475, 0.3087], ["O", "2i", 0.2678, 0.883, 0.8003], ["O", "2i", 0.2752, 0.4487, 0.5518], ["O", "2i", 0.2829, 0.4582, 0.0574], ["O", "2i", 0.2902, 0.6059, 0.2041], ["O", "2i", 0.2978, 0.6114, 0.7087], ["O", "2i", 0.3571, 0.0477, 0.1194], ["O", "2i", 0.3768, 0.0406, 0.6058], ["O", "2i", 0.3807, 0.751, 0.5502], ["O", "2i", 0.3879, 0.223, 0.3004], ["O", "2i", 0.3933, 0.7693, 0.0487], ["O", "2i", 0.3954, 0.2254, 0.7927]], "relaxed_in": "r²SCAN", "starting_structure": "a calculated one from the Alexandria database"}, "ground_state": {"method": "r²SCAN", "program": "dft", "energy_above_hull_meV_per_atom": 19, "magnetic_order": "ferrimagnetic"}, "notes_on_the_results": {"notes": ["Those differ slightly, which adds to the error of any difference between the runs, and can by itself fail a check.", "Its energy isn't settled. Of the 57 atoms over 5.0 Å away, it moves 9 by more than the 0.5 Å that is allowed. The largest such move is O's 0.89 Å, so the supercell may be too small for it, or the crystal unstable. In a supercell of 112 atoms that repeats every 9.9 Å, the calculation gave 3.70 eV for the exchange of Ru2–Sr6 (3.36 Å). A lone swap's energy in this crystal may be very different, so nothing here counts as a value. A learned potential (PET-OMat) gave DFT its first guess.", "The remaining notes are on the crystal's structure and ground state.", "The crystal's relaxation began in space group R-3c with 28 atoms in the primitive cell, and didn't keep that symmetry.", "Its opposed Ru moments are equal, as in an antiferromagnet, and it counts as ferrimagnetic only because no symmetry relates their sites.", "Against the structure on which the magnetic orders were first compared, the lowest one's relaxation strains the crystal by up to 9.2% and shifts atoms by up to 0.59 Å.", "Without a U, the gap in r²SCAN of a compound with moments on an open d shell can be several times too narrow.", "The ground state leaves out spin–orbit coupling, which is strong on Ru, and can change or remove the moments, and with them the order and any gap."]}, "run_times": {"this_property": ["The learned potential PET-OMat, relaxations of a supercell with an antisite pair (112 atoms, 32 defect positions): 7.8 min on 16 vCPUs (AMD EPYC).", "r²SCAN relaxation in a fixed cell, 7 runs (112 atoms, 8 k-points, spin-polarised): from 5.5 min (9 steps) to 19 min (23 steps) on 16 vCPUs (Intel Xeon), summing to 83 min.", "r²SCAN single point, 15 runs (spin-polarised): from 41 s (56 atoms, 16 k-points) to 10 min (112 atoms, 32 k-points) on 16 vCPUs (Intel Xeon), summing to 59 min.", "r²SCAN relaxation in a fixed cell (112 atoms, 8 k-points, spin-polarised, 11 steps): 46 min on 16 vCPUs (AMD EPYC).", "r²SCAN relaxation in a fixed cell (112 atoms, 8 k-points, spin-polarised, 17 steps): 6.3 h on 32 vCPUs (Intel Xeon).", "r²SCAN single point (112 atoms, 8 k-points, spin-polarised): 5.2 min on 16 vCPUs (AMD EPYC).", "r²SCAN relaxation in a fixed cell, with its SCF unconverged (112 atoms, 8 k-points, spin-polarised): 19 min on 16 vCPUs (AMD EPYC).", "Together these used 262 vCPU-hours.", "Its runs, timed or not, include those on the perfect crystal."]}}